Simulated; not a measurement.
{"formula": "BaNb4O11", "space_group": "P6_322", "property": "surface energy and band edges", "of": {"face": "(1 0 -1 2)", "termination": "O, with O at 0.10 Å and 2 Nb at 0.19 Å beneath it as cut"}, "method": {"name": "r²SCAN on a slab, with HSE06 for the band edges that are marked so", "program": "dft", "known_error": "In our tests on ten faces, ionisation energies were on average 0.4 eV off in HSE06 and 0.8 in r²SCAN, and up to 1.1 and 1.7 too low (MgO), and seven faces' affinities 0.3 and 0.4 eV off on average, and up to 0.9 and 1.2; the surface energy is untested."}, "notes": ["The band edges are the crystal's own, and leave out the face's states in the gap.", "The cut breaks 13.3 Nb–O (1.96 to 2.58 Å) and 3.8 Ba–O (2.61 to 2.70 Å) bonds per nm², for the two new faces together.", "The slab is bare and stoichiometric. A learned potential (PET-OMat) chose its cut and starting positions, from which r²SCAN relaxed it, with its middle held. A reconstruction may have been missed.", "The remaining notes are on the crystal's structure and ground state.", "In a wide-gap oxide of Ti, V, Nb, Ta, Mo or W, the gap in r²SCAN is typically 0 to 15% below the measured edge of absorption, by our tests."], "caution": "Some of these results are doubtful; see the notes after them.", "values": {"surface_energy_J_per_m2": 0.89, "ionisation_energy_eV": 6.7, "electron_affinity_eV": 3.53, "ionisation_energy_hse06_eV": 7.44, "electron_affinity_hse06_eV": 3.3, "gap_at_face_eV": 2.92, "empty_surface_states_below_conduction_bottom_eV": 0.26, "tensile_surface_stress_averaged_over_directions_N_per_m": -0.4, "outer_atoms_move_out_from_slab_middle_A": {"O": -0.17}}, "structure": {"cell": {"a": 6.335, "c": 12.458}, "sites": [["Ba", "2c", "1/3", "2/3", 0.25], ["Nb", "2d", "1/3", "2/3", 0.75], ["Nb", "6g", 0.6474, 0, 0], ["O", "4f", "1/3", "2/3", 0.0329], ["O", "6g", 0.2405, 0, 0], ["O", "12i", 0.0716, 0.437, 0.6519]], "relaxed_in": "r²SCAN", "starting_structure": "a calculated one from the Materials Project", "slab": {"atoms": 160, "thickness_A": 20.6, "surface_cell": {"a": 6.34, "b": 16.6, "gamma": 90.0}}}, "ground_state": {"method": "r²SCAN", "program": "dft", "energy_above_hull_meV_per_atom": 22, "magnetic_order": "none"}, "notes_on_the_results": {"notes": ["Relaxing moves Ba atoms by up to 1.5 Å, so the values are of a face that has rearranged, and may no longer end as it was cut.", "The surface energy isn't converged with thickness: a thinner slab gives 0.97 J/m².", "The surface stress isn't converged with thickness: a thinner slab gives -1.2 N/m."]}, "run_times": {"this_property": ["The learned potential PET-OMat, first guess at the structure, which DFT may not use (32 atoms): 12 s on 4 vCPUs (AMD EPYC).", "The learned potential PET-OMat, screening and relaxations of candidate slabs, 5 runs: from 3.4 min (at most 128 atoms, 1 face) to 11 min (at most 128 atoms, 9 faces) on 16 vCPUs, summing to 35 min.", "r²SCAN single point, 12 runs: from 18 s (96 atoms, 2 k-points, cell with vacuum) to 7.4 min (128 atoms, 36 k-points, cell with vacuum) on 16 vCPUs (AMD EPYC), summing to 24 min.", "r²SCAN single point, 3 runs: from 35 s (64 atoms, 2 k-points, cell with vacuum) to 68 s (32 atoms, 48 k-points) on 4 vCPUs (AMD EPYC), summing to 2.5 min.", "r²SCAN single point, 2 runs (32 atoms): 21 s (32 k-points) and 35 s (40 k-points) on 4 vCPUs.", "r²SCAN single point, 2 runs (128 atoms, 4 k-points, cell with vacuum): 81 to 87 s each on 16 vCPUs (AMD EPYC).", "r²SCAN relaxation in a fixed cell, 5 runs (cell with vacuum): from 46 s (64 atoms, 6 k-points, 7 steps) to 3.5 min (192 atoms, 4 k-points, 9 steps) on 16 vCPUs (AMD EPYC), summing to 8.7 min.", "r²SCAN single point with band energies, 3 runs (cell with vacuum): from 1.7 min (96 atoms, 8 k-points, bands at 14 k-points) to 5.1 min (160 atoms, 8 k-points, bands at 14 k-points) on 16 vCPUs (AMD EPYC), summing to 12 min.", "r²SCAN single point with band energies, 2 runs (32 atoms, bands at 1 k-point): 18 s (18 k-points) and 21 s (32 k-points) on 4 vCPUs (AMD EPYC).", "HSE06 single point with band energies (32 atoms, 18 k-points, bands at 2 k-points): 55 s on 16 vCPUs (AMD EPYC).", "HSE06 single point, 2 runs (2 k-points, cell with vacuum): 48 s (64 atoms) and 2.0 min (96 atoms) on 16 vCPUs (AMD EPYC).", "r²SCAN relaxation in a fixed cell, 2 runs (128 atoms, 4 k-points, cell with vacuum): 2.4 min (8 steps) and 2.7 min (9 steps) on 16 vCPUs (AMD EPYC).", "Together these used 25 vCPU-hours.", "These runs were for 6 cuts of its faces together."]}}